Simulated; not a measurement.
{"formula": "Cs4AmO6", "space_group": "R-3c", "property": "effective masses", "method": {"name": "r²SCAN without spin–orbit coupling or phonons, as the bare bands' conductivity masses, averaged over each edge's carriers at 300 K", "program": "The DFT code and BoltzTraP2 26.3.1"}, "notes": ["A carrier's mass is the harmonic mean over directions.", "The distance to the next band is the least at one k-point, among the states within 0.1 eV of the edge.", "A density-of-states mass is that of one band with both spins which would hold as many carriers.", "The moments are held in their order, which a real crystal may have lost at 300 K. Another order, even of nearly the same energy, can halve or double a heavy mass.", "In reality an actinide's 5f bands are much changed by spin–orbit coupling and by correlation, which are left out, so the figures for any edge that is made of them are only a rough guide.", "Coordinates of k are in the reciprocal axes of the conventional cell.", "The remaining notes are on the crystal's structure and ground state.", "Nearly all the compounds of Am from which the hull is built are copies of like elements' compounds, so a missing competing phase is likelier than usual.", "A partly filled 5f shell has several states in r²SCAN, and a calculation can end in one that is up to 0.1 eV per atom above the lowest, with another gap and another ranking of the magnetic orders. In our tests against measurement, r²SCAN bound trivalent americium too weakly, by about 0.8 eV for each Am atom, and tetravalent by 0.4. So it can make americium divalent where it really isn't.", "The ground state's moments on americium are the spins alone, without the orbital moments that spin–orbit coupling brings. In trivalent americium, the usual kind, the orbital moment cancels the spin, so americium may really have no moment.", "r²SCAN puts the filled 5f levels of americium too high and the empty ones too low, so the real gap may be much wider than r²SCAN's, as it was by 1.5 to 2 eV in our tests of three dioxides.", "With spin–orbit coupling a gap in r²SCAN is usually too narrow, so it needn't be nearer the real one than the gap without.", "r²SCAN can choose the wrong magnetic order, or give one to a crystal that really has none."], "caution": "Some of these results are doubtful; see the notes after them.", "structure": {"cell": {"a": 11.207, "c": 14.593}, "sites": [["Cs", "6a", 0, 0, 0.25], ["Cs", "18e", 0.3547, 0, 0.25], ["Am", "6b", 0, 0, 0], ["O", "36f", 0.0106, 0.1478, 0.4223]], "relaxed_in": "r²SCAN", "starting_structure": "a guess, made by putting other elements into another crystal's structure, with its cell estimated from like compounds, by learned potentials and a fit to DFT's volumes"}, "values": {"electron_mass_mₑ": 20, "electron_masses_by_direction_mₑ": {"in the ab plane": 48, "along c": 9.4}, "electron_density_of_states_mass_mₑ": 13, "effective_density_of_conduction_states_at_300_K_per_cm3": 1.2e+21, "conduction_bottom_at": "zone-boundary point k = (0, 0.5, 1)", "distance_to_the_next_conduction_band_of_its_spin_eV": 0.0, "distance_to_the_conduction_bottom_of_the_other_spin_eV": 0.24, "hole_mass_mₑ": 3.0, "hole_masses_by_direction_mₑ": {"in the ab plane": 12, "along c": 1.2}, "hole_density_of_states_mass_mₑ": 3.4, "effective_density_of_valence_states_at_300_K_per_cm3": 1.6e+20, "valence_top_at": "Γ", "distance_to_the_next_valence_band_of_its_spin_eV": 0.1, "distance_to_the_valence_top_of_the_other_spin_eV": 0.02}, "ground_state": {"method": "r²SCAN", "program": "dft", "energy_above_hull_meV_per_atom": 7, "magnetic_order": "ferromagnetic", "kind_of_order_is_decided_in_this_method": false}, "notes_on_the_results": {"notes": ["The remaining notes are on the crystal's structure and ground state.", "The magnetic order is undecided, since the lowest states are too close to rank with confidence.", "The gap depends on the order: in r²SCAN and on the same k-points, another state, with opposed spins and no net moment, has a gap that is 0.07 eV wider."], "on_the_method": {"known_error": "We have no test on magnets or on bands as narrow as its electrons' and holes', whose masses depend strongly on the functional, and whose real carriers often hop as small polarons."}}, "run_times": {"this_property": ["r²SCAN single point with band energies, 5 runs (22 atoms, 108 k-points, spin-polarised): from 59 s (bands at 16 k-points) to 4.0 min (bands at 320 k-points) on 16 vCPUs, summing to 9.6 min.", "BoltzTraP2, band interpolation and Boltzmann transport (22 atoms, 33 bands, 350 irreducible k-points): 6 s on 4 vCPUs (Intel Xeon).", "Together these used 2.6 vCPU-hours."]}}